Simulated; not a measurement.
{"formula": "Li4CrSbPo2O12", "space_group": "P1", "property": "Mössbauer parameters", "of": {"nucleus": "121Sb"}, "method": {"name": "r²SCAN", "program": "dft", "known_error": "In our tests its isomer shifts missed 16 measured ones by 0.5 mm/s on average, and its quadrupole couplings missed 83 measured ones of various elements, three of them Sb's, by 10% in the median."}, "notes": ["The parameters are for atoms at rest. Velocities are for the γ ray of 37.13 keV. The coupling is eQVzz, for the ground level's tabulated quadrupole moment Q of −543 mb (Stone, IAEA, INDC(NDS)-0833, 2021).", "The hyperfine field rests on the calculated magnetic order, leaves out its orbital and dipolar parts, and isn't given as a value. At Sb in Pd₂MnSb it was 15% too large (Phys. Rev. C 13, OSTI 7362589).", "The isomer shift is against InSb, from the density at the nucleus by a straight line that is fitted to the measured shifts of 16 sites. In our tests that line put InSb itself at +0.47 mm/s, and not at zero. How well it ranks similar crystals hasn't been tested.", "Spin–orbit coupling is left out, which can move the gradients at and beside Sb and Po. In our tests it moved some heavy elements' by next to nothing, and Bi's in Bi₂Se₃ by over half.", "The gradients are those of the magnetic state, whose order, uneven filling of the orbitals or slight distortion can give a site a gradient or an asymmetry that the structure's symmetry forbids.", "The remaining notes are on the crystal's structure and ground state.", "Nearly all the compounds of Po from which the hull is built are copies of like elements' compounds, so a missing competing phase is likelier than usual.", "Without spin–orbit coupling, the gap in r²SCAN of a compound of Pb, Bi or Po can be far wider than the real one, as it is in PbTe and Bi₂Te₃.", "r²SCAN can choose the wrong magnetic order, or give one to a crystal that really has none."], "caution": "The crystal's structure or ground state is in some doubt; see the notes after the results.", "structure": {"cell": {"a": 5.194, "b": 5.612, "c": 7.713, "alpha": 84.38, "beta": 89.7, "gamma": 89.87}, "sites": [["Li", "1a", 0, 0, 0], ["Li", "1a", -0.0015, 0.9802, 0.4873], ["Li", "1a", 0.519, 0.5005, -0.0056], ["Li", "1a", 0.5165, 0.4971, 0.4916], ["Cr", "1a", 0.0163, 0.5657, 0.2686], ["Sb", "1a", 0.5058, 0.0793, 0.7843], ["Po", "1a", -0.0013, 0.5769, 0.7637], ["Po", "1a", 0.516, 0.0428, 0.2815], ["O", "1a", 0.1561, 0.6001, 0.073], ["O", "1a", 0.1809, 0.9234, 0.723], ["O", "1a", 0.1535, 0.3249, 0.3675], ["O", "1a", 0.3085, 0.7557, 0.374], ["O", "1a", 0.3549, 0.4104, 0.7232], ["O", "1a", 0.3572, 0.0982, 0.0192], ["O", "1a", 0.6491, 0.1164, 0.5497], ["O", "1a", 0.7242, 0.4733, 0.2266], ["O", "1a", 0.6955, 0.7852, 0.8755], ["O", "1a", 0.8758, 0.9116, 0.2395], ["O", "1a", 0.7958, 0.2705, 0.8821], ["O", "1a", 0.8572, 0.6303, 0.5241]], "relaxed_in": "r²SCAN", "starting_structure": "a guess, made by putting other elements into another crystal's structure, with its cell estimated from like compounds, by learned potentials and a fit to DFT's volumes"}, "values": {"sites": {"Sb": {"isomer_shift_mm_per_s": 7.71, "quadrupole_coupling_mm_per_s": 3.94, "Vzz_1e21_V_per_m2": -9.0, "asymmetry": 0.07, "Vzz_axis": "towards a neighbouring O", "contact_hyperfine_field_T": null}}}, "ground_state": {"method": "r²SCAN", "program": "dft", "energy_above_hull_meV_per_atom": 135, "magnetic_order": "antiferromagnetic", "kind_of_order_is_decided_in_this_method": false}, "notes_on_the_results": {"notes": ["At Sb the calculation gives a contact hyperfine field of size 0.6 T.", "By Löwdin's projections, Sb's valence shell holds 0.99 s and 1.79 p electrons, of which the p orbital along the axis of Vzz holds 0.60 electrons, and the two across it 0.59 each on average. These counts move charge from anions to cations, so they compare only between sites with like neighbours, and to about 0.03 electron. In our tests an imbalance of under 0.2 electron followed the gradient poorly. In a few test crystals an s electron was worth about −19 mm/s of shift, and a p electron +1.", "The remaining notes are on the crystal's structure and ground state.", "The crystal's relaxation moved far from the starting structure.", "The magnetic order is undecided, since the lowest states are too close to rank with confidence.", "The ground state's band edges weren't searched for again with spin–orbit coupling, so its gap with that may be too wide."]}, "run_times": {"this_property": ["r²SCAN single point with electric field gradients (40 atoms, 96 k-points, spin-polarised): 5.1 min on 16 vCPUs (Intel Xeon).", "r²SCAN single point (40 atoms, 96 k-points, spin-polarised): 7.4 min on 16 vCPUs (Intel Xeon).", "Together these used 3.3 vCPU-hours."]}}